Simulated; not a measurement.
{"material": "amorphous Hf₀.₉Si₀.₁O₂ on monolayer MoSe₂", "family": "amorphous insulators on monolayer channels", "design": {"channel": "MoSe2", "host": "Hf", "guest": "Si", "share": 0.1, "nitrogen": 0}, "what": "one periodic stack of amorphous Hf₀.₉Si₀.₁O₂ and monolayer MoSe₂, with two interfaces", "formula": "Hf36Mo12H8O84Se24Si4", "method": "A stack is periodic, with one perfect trigonal prismatic sheet of 12 formula units between the two faces of a film of the insulator. The film was melted and quenched alone by the learned potential PET-MAD, with every mass set to 25 u, and four hydrogens on each face, which extra anions balance (two H₂O in an oxide). Restraints kept it within 21 Å, the anions apart, and each hydrogen on an anion near its face. That potential, with D3's dispersion, laid the sheet on the film and set the stack's height. Then r²SCAN+rVV10 relaxed its atoms for up to about eight steps at Γ, and r²SCAN at one other k-point lined up the sheet and the film's middle by the potentials at their atoms. The insulator's edges are medians over 6 cells of the glass alone, which PET-MAD quenched and r²SCAN relaxed. They are from PBE0 with 1/ε∞ of exact exchange, in one snapshot of PET-MAD's zero-point and 300 K vibrations. The sheet is cut from the 2H crystal, as r²SCAN+rVV10 relaxes that. Its edges are the free sheet's in HSE06, each moved as spin–orbit coupling moves r²SCAN's. The code is our DFT code, but for the crystal, the spin–orbit shifts and the glass's ε∞, which are VASP's.", "check_against_measurements": {"summary": "This method failed its check, against 20 barriers for holes by photoemission on MoS₂ and WS₂ of one or more layers. A change of insulator was 1.31 eV off (root mean square), where 0.5 was allowed and predicting no change gives 1.28. The values were 1.0 eV off, and the worst, one each of TiO₂ and ZnO, 2.5 eV. Three changes of channel on silica were 0.95 eV off, against 0.57. Six conduction edges by internal photoemission were from 0.4 eV too low to 1.4 eV too high. These figures are from before hydrogen was tethered to the anions in the melt. The channel's gap, which the barrier for electrons subtracts, is unchecked, as are the density, the permittivity and the bonds.", "properties": {}}, "caveats": ["The barriers rest on the dipoles of the film's faces, which the potential and the assumed amount of hydrogen set, and the standard errors leave that out. The potential feels no long-range field, and nothing keeps a film unpolarised. So a stack's barriers are for the film's middle, between faces whose own can differ by 2 eV. An insulator that is grown on a sheet may meet it quite differently, and its screening of the sheet's gap isn't included.", "A stack has a gap if r²SCAN gives it over 0.3 eV at its one k-point. The others are averaged in, and the mean is unsound if they are the majority.", "By our own rule, a cell is partly crystallised if its cations' strongest Bragg peak is over half a perfect crystal's. Glassy ones have 0.15 to 0.4 of it, and some lie between.", "The hybrid's gaps of these glasses can miss those of real films by about 2 eV either way. Silica's is 9.9 eV against a measured 8.9 (Afanas'ev and Stesmans, 2000).", "The quick quench leaves defects in some films, such as molecules of water, or silicon with under four anions."], "this_stack": {"electron_barrier_ev": 1.793, "hole_barrier_ev": 2.887, "r2scan_gap_at_one_k_point_ev": 1.991}, "mean_of_all_stacks": {"electron_barrier_ev": 2.058, "hole_barrier_ev": 2.623, "percent_with_a_gap": 100.0}, "partly_crystallised": false, "strongest_bragg_peak_of_the_cations": 0.239, "closest_pair_across_without_hydrogen": {"atoms": "Se–O", "angstrom": 3.0}, "hydrogens_on_no_anion": 0, "oxygens_with_two_or_more_hydrogens": 0, "silicons_with_under_four_anions": 0, "quench_ps": 13.8, "structure_from_learned_potential": {"lattice_angstrom": [[11.46, 0.0, 0.0], [-5.73, 9.924, 0.0], [0.0, 0.0, 23.002]], "sites_fractional": [["Mo", 0.1403, 0.6555, 0.0719], ["Se", 0.8086, 0.3224, 0.0005], ["Se", 0.8081, 0.3226, 0.1444], ["Mo", 0.3066, 0.9895, 0.0708], ["Se", 0.9739, 0.6552, 0.9999], ["Se", 0.9746, 0.6564, 0.1438], ["Mo", 0.1389, 0.1539, 0.0729], ["Se", 0.8079, 0.8229, 0.9995], ["Se", 0.8088, 0.823, 0.1432], ["Mo", 0.3068, 0.4884, 0.0723], ["Se", 0.9738, 0.156, 0.001], ["Se", 0.9731, 0.1554, 0.1448], ["Mo", 0.4744, 0.8229, 0.0717], ["Se", 0.1409, 0.4886, 0.0002], ["Se", 0.142, 0.4904, 0.1446], ["Mo", 0.4747, 0.3232, 0.0722], ["Se", 0.1395, 0.9892, 0.9994], ["Se", 0.141, 0.9879, 0.1441], ["Mo", 0.6427, 0.6559, 0.0717], ["Se", 0.3045, 0.3199, 0.0014], ["Se", 0.3073, 0.3221, 0.1446], ["Mo", 0.8077, 0.9891, 0.0722], ["Se", 0.4741, 0.6547, 0.0006], ["Se", 0.4757, 0.6562, 0.1428], ["Mo", 0.6423, 0.1557, 0.0724], ["Se", 0.3066, 0.8211, 0.9997], ["Se", 0.3072, 0.8248, 0.1418], ["Mo", 0.8081, 0.4891, 0.0722], ["Se", 0.4764, 0.1582, 0.0007], ["Se", 0.4737, 0.1552, 0.1435], ["Mo", 0.9744, 0.8225, 0.0716], ["Se", 0.6412, 0.4886, 0.9999], ["Se", 0.6414, 0.4894, 0.144], ["Mo", 0.9748, 0.3227, 0.0728], ["Se", 0.6415, 0.9891, 0.0], ["Se", 0.64, 0.9881, 0.1442], ["O", 0.064, 0.3068, 0.5443], ["O", 0.6588, 0.1544, 0.7043], ["O", 0.3305, 0.8497, 0.7947], ["O", 0.8279, 0.73, 0.383], ["Hf", 0.8535, 0.1992, 0.5517], ["Hf", 0.5431, 0.2881, 0.4247], ["O", 0.1645, 0.7646, 0.6775], ["O", 0.1898, 0.9762, 0.3528], ["Hf", 0.3234, 0.029, 0.8275], ["O", 0.1945, 0.8208, 0.4547], ["Hf", 0.3081, 0.2429, 0.6965], ["O", 0.8969, 0.219, 0.6512], ["Hf", 0.1899, 0.4825, 0.5967], ["Hf", 0.5253, 0.9142, 0.8188], ["Hf", 0.19, 0.2915, 0.4784], ["O", 0.2181, 0.2368, 0.3138], ["Hf", 0.1337, 0.746, 0.7673], ["O", 0.3195, 0.1666, 0.8755], ["Hf", 0.2368, 0.2779, 0.8611], ["O", 0.2929, 0.4114, 0.4009], ["O", 0.5484, 0.635, 0.6043], ["O", 0.8011, 0.3964, 0.841], ["Hf", 0.53, 0.0398, 0.489], ["O", 0.4027, 0.4538, 0.8858], ["O", 0.6324, 0.1823, 0.397], ["Si", 0.3486, 0.3691, 0.3401], ["O", 0.4073, 0.0191, 0.5619], ["O", 0.7331, 0.0708, 0.816], ["O", 0.9231, 0.6963, 0.7308], ["O", 0.4872, 0.8519, 0.5157], ["Hf", 0.6117, 0.9748, 0.6705], ["O", 0.3326, 0.1019, 0.7437], ["O", 0.0197, 0.4823, 0.6295], ["Hf", 0.3062, 0.8495, 0.6117], ["O", 0.5465, 0.385, 0.5838], ["O", 0.1482, 0.3, 0.6696], ["O", 0.4164, 0.333, 0.4839], ["Hf", 0.99, 0.6838, 0.6272], ["O", 0.1919, 0.114, 0.5169], ["O", 0.0929, 0.3806, 0.3104], ["O", 0.531, 0.7769, 0.866], ["Hf", 0.0212, 0.9503, 0.5613], ["O", 0.2327, 0.2809, 0.7742], ["O", 0.0478, 0.3151, 0.4282], ["Si", 0.0036, 0.1627, 0.6591], ["O", 0.1695, 0.4217, 0.8436], ["O", 0.4682, 0.3412, 0.3594], ["O", 0.5313, 0.1184, 0.7883], ["O", 0.9346, 0.0079, 0.311], ["O", 0.6597, 0.7022, 0.2667], ["O", 0.9698, 0.0566, 0.7119], ["O", 0.7718, 0.3037, 0.601], ["O", 0.8103, 0.8768, 0.5385], ["O", 0.4358, 0.4369, 0.6834], ["Hf", 0.7688, 0.2549, 0.7777], ["Hf", 0.6229, 0.8248, 0.5662], ["Hf", 0.7778, 0.8345, 0.3329], ["O", 0.2504, 0.5957, 0.4629], ["O", 0.747, 0.1225, 0.4758], ["O", 0.7397, 0.4217, 0.4392], ["Si", 0.4866, 0.1232, 0.7184], ["Hf", 0.4752, 0.6925, 0.2987], ["Hf", 0.6867, 0.0271, 0.3764], ["O", 0.1361, 0.8525, 0.5779], ["Hf", 0.7559, 0.44, 0.5385], ["O", 0.4637, 0.8027, 0.6299], ["O", 0.3867, 0.0949, 0.4556], ["O", 0.8874, 0.3705, 0.5081], ["Hf", 0.621, 0.4548, 0.6757], ["Hf", 0.0367, 0.1809, 0.3508], ["O", 0.3122, 0.451, 0.542], ["O", 0.6811, 0.0289, 0.5853], ["O", 0.2843, 0.5554, 0.6723], ["O", 0.0138, 0.5259, 0.4124], ["O", 0.1359, 0.8995, 0.8133], ["O", 0.7714, 0.9241, 0.4125], ["O", 0.1249, 0.5693, 0.7666], ["O", 0.5012, 0.2475, 0.6773], ["O", 0.7092, 0.8643, 0.6575], ["O", 0.1114, 0.1306, 0.4201], ["O", 0.8593, 0.4, 0.716], ["Hf", 0.8456, 0.3233, 0.4239], ["O", 0.977, 0.0872, 0.5975], ["Hf", 0.1792, 0.9855, 0.436], ["O", 0.4308, 0.9838, 0.6786], ["O", 0.3934, 0.4919, 0.2946], ["O", 0.6933, 0.6153, 0.8437], ["O", 0.5911, 0.2417, 0.5136], ["Hf", 0.9164, 0.0788, 0.8016], ["Hf", 0.4888, 0.6584, 0.6897], ["O", 0.7074, 0.5822, 0.5064], ["Hf", 0.8016, 0.5672, 0.7978], ["Hf", 0.1843, 0.4426, 0.7528], ["O", 0.0402, 0.1352, 0.8658], ["O", 0.5495, 0.8427, 0.7404], ["Hf", 0.106, 0.6471, 0.4878], ["Hf", 0.4449, 0.7335, 0.4366], ["O", 0.6402, 0.9056, 0.3089], ["Hf", 0.7854, 0.766, 0.4614], ["O", 0.8561, 0.1991, 0.3579], ["O", 0.8318, 0.8817, 0.7882], ["O", 0.9903, 0.6513, 0.8401], ["O", 0.3696, 0.739, 0.2448], ["Hf", 0.5122, 0.5128, 0.5344], ["Si", 0.881, 0.3574, 0.6539], ["Hf", 0.1672, 0.5015, 0.3838], ["O", 0.789, 0.5359, 0.6254], ["O", 0.5715, 0.6958, 0.4914], ["O", 0.5597, 0.7015, 0.3791], ["Hf", 0.5179, 0.6079, 0.8404], ["O", 0.9374, 0.828, 0.6333], ["O", 0.9502, 0.6131, 0.5409], ["O", 0.2153, 0.6626, 0.5673], ["O", 0.6611, 0.6412, 0.716], ["O", 0.398, 0.571, 0.7701], ["O", 0.3277, 0.6725, 0.3577], ["O", 0.5006, 0.9247, 0.4139], ["O", 0.2648, 0.1497, 0.6214], ["Hf", 0.3899, 0.1876, 0.5519], ["O", 0.99, 0.8726, 0.479], ["Hf", 0.8347, 0.8239, 0.7087], ["O", 0.9535, 0.2644, 0.7702], ["O", 0.6619, 0.411, 0.7548], ["O", 0.4447, 0.9854, 0.8857], ["H", 0.652, 0.6155, 0.2603], ["H", 0.3141, 0.7722, 0.2605], ["H", 0.1947, 0.0436, 0.326], ["H", 0.1525, 0.4007, 0.2775], ["H", 0.0122, 0.7364, 0.8584], ["H", 0.1804, 0.4986, 0.8648], ["H", 0.8774, 0.4297, 0.8668], ["H", 0.4983, 0.0549, 0.9135]]}, "structure_after_r2scan": {"lattice_angstrom": [[11.46, 0.0, 0.0], [-5.73, 9.924, 0.0], [0.0, 0.0, 23.002]], "sites_fractional": [["Mo", 0.0964, 0.6373, 0.0685], ["Se", 0.7634, 0.3026, 0.9972], ["Se", 0.7639, 0.3046, 0.1418], ["Mo", 0.2627, 0.9708, 0.0684], ["Se", 0.9293, 0.6364, 0.9961], ["Se", 0.9299, 0.6379, 0.1406], ["Mo", 0.0949, 0.1357, 0.0688], ["Se", 0.7641, 0.8054, 0.9956], ["Se", 0.7649, 0.804, 0.1401], ["Mo", 0.263, 0.4704, 0.0684], ["Se", 0.9286, 0.1374, 0.997], ["Se", 0.9302, 0.1371, 0.142], ["Mo", 0.4295, 0.8035, 0.0692], ["Se", 0.0957, 0.4703, 0.9964], ["Se", 0.0981, 0.4719, 0.1413], ["Mo", 0.4303, 0.3048, 0.0686], ["Se", 0.0968, 0.9709, 0.9955], ["Se", 0.096, 0.9698, 0.1409], ["Mo", 0.5976, 0.6371, 0.0678], ["Se", 0.2604, 0.3019, 0.9967], ["Se", 0.2624, 0.3034, 0.1408], ["Mo", 0.7639, 0.9709, 0.0694], ["Se", 0.4294, 0.6375, 0.9966], ["Se", 0.4317, 0.6364, 0.1402], ["Mo", 0.5973, 0.1367, 0.0701], ["Se", 0.263, 0.8036, 0.9962], ["Se", 0.2622, 0.8045, 0.1403], ["Mo", 0.7629, 0.4702, 0.0689], ["Se", 0.4321, 0.1386, 0.998], ["Se", 0.4292, 0.1375, 0.1413], ["Mo", 0.9307, 0.8044, 0.0678], ["Se", 0.5973, 0.47, 0.996], ["Se", 0.5966, 0.4712, 0.141], ["Mo", 0.9305, 0.3041, 0.0696], ["Se", 0.598, 0.9701, 0.9979], ["Se", 0.596, 0.9689, 0.1421], ["O", 0.0753, 0.3116, 0.5447], ["O", 0.6701, 0.1594, 0.7049], ["O", 0.3433, 0.8528, 0.7938], ["O", 0.8366, 0.7334, 0.384], ["Hf", 0.8652, 0.2051, 0.5526], ["Hf", 0.5551, 0.2928, 0.4251], ["O", 0.1764, 0.769, 0.6779], ["O", 0.2058, 0.9854, 0.3549], ["Hf", 0.3344, 0.0327, 0.8277], ["O", 0.2084, 0.8256, 0.4563], ["Hf", 0.32, 0.2473, 0.6976], ["O", 0.906, 0.221, 0.6525], ["Hf", 0.2014, 0.4865, 0.5974], ["Hf", 0.5372, 0.9153, 0.8198], ["Hf", 0.2026, 0.2974, 0.4794], ["O", 0.2309, 0.2426, 0.3157], ["Hf", 0.148, 0.7496, 0.7676], ["O", 0.3295, 0.1705, 0.8747], ["Hf", 0.2481, 0.2829, 0.8627], ["O", 0.3063, 0.4184, 0.4023], ["O", 0.5605, 0.6404, 0.6047], ["O", 0.8139, 0.3982, 0.8427], ["Hf", 0.5437, 0.0451, 0.4914], ["O", 0.4185, 0.459, 0.8842], ["O", 0.6466, 0.1899, 0.3969], ["Si", 0.3611, 0.3769, 0.3411], ["O", 0.4188, 0.0244, 0.5629], ["O", 0.7429, 0.0729, 0.818], ["O", 0.9341, 0.7005, 0.7324], ["O", 0.4968, 0.8546, 0.5168], ["Hf", 0.6246, 0.9811, 0.6706], ["O", 0.3441, 0.1049, 0.7439], ["O", 0.0309, 0.4843, 0.6313], ["Hf", 0.3181, 0.8545, 0.6125], ["O", 0.5599, 0.3918, 0.5847], ["O", 0.1591, 0.3051, 0.6706], ["O", 0.43, 0.3389, 0.4847], ["Hf", 0.0024, 0.6881, 0.6278], ["O", 0.2058, 0.1175, 0.5175], ["O", 0.1045, 0.3848, 0.3115], ["O", 0.5423, 0.7777, 0.8662], ["Hf", 0.0343, 0.9559, 0.5628], ["O", 0.2452, 0.2855, 0.775], ["O", 0.0609, 0.3207, 0.4289], ["Si", 0.0148, 0.1671, 0.6606], ["O", 0.1824, 0.4274, 0.8441], ["O", 0.4814, 0.3492, 0.3601], ["O", 0.5433, 0.1234, 0.7888], ["O", 0.9448, 0.0108, 0.3137], ["O", 0.6655, 0.7044, 0.2675], ["O", 0.9827, 0.0608, 0.713], ["O", 0.7839, 0.3085, 0.6023], ["O", 0.8229, 0.8843, 0.5393], ["O", 0.4465, 0.4406, 0.6838], ["Hf", 0.7784, 0.2559, 0.7797], ["Hf", 0.6354, 0.83, 0.5669], ["Hf", 0.7856, 0.8368, 0.3337], ["O", 0.2622, 0.5989, 0.4643], ["O", 0.7599, 0.1284, 0.4762], ["O", 0.7508, 0.4271, 0.4411], ["Si", 0.4987, 0.1279, 0.719], ["Hf", 0.4837, 0.7024, 0.2991], ["Hf", 0.6986, 0.0332, 0.3773], ["O", 0.1484, 0.857, 0.5784], ["Hf", 0.7676, 0.4458, 0.5399], ["O", 0.4763, 0.8086, 0.6302], ["O", 0.4007, 0.1006, 0.4568], ["O", 0.8987, 0.3748, 0.509], ["Hf", 0.6329, 0.461, 0.6771], ["Hf", 0.0489, 0.1851, 0.3519], ["O", 0.3243, 0.455, 0.5433], ["O", 0.6899, 0.0346, 0.5844], ["O", 0.297, 0.5612, 0.6722], ["O", 0.0261, 0.5308, 0.4135], ["O", 0.1475, 0.9022, 0.8136], ["O", 0.7814, 0.9278, 0.4136], ["O", 0.1367, 0.5719, 0.7654], ["O", 0.5141, 0.2535, 0.6785], ["O", 0.7221, 0.8711, 0.6574], ["O", 0.1242, 0.1362, 0.4218], ["O", 0.8689, 0.403, 0.7181], ["Hf", 0.8577, 0.3294, 0.4247], ["O", 0.9908, 0.0927, 0.5989], ["Hf", 0.1936, 0.9915, 0.4382], ["O", 0.4431, 0.9893, 0.6786], ["O", 0.4023, 0.5003, 0.2961], ["O", 0.7117, 0.6215, 0.8448], ["O", 0.6036, 0.2472, 0.5146], ["Hf", 0.9271, 0.0823, 0.8031], ["Hf", 0.5001, 0.6648, 0.6898], ["O", 0.7214, 0.5897, 0.5082], ["Hf", 0.8177, 0.57, 0.7999], ["Hf", 0.2003, 0.4484, 0.753], ["O", 0.0514, 0.1409, 0.8671], ["O", 0.5627, 0.849, 0.7405], ["Hf", 0.1184, 0.6515, 0.4887], ["Hf", 0.4558, 0.7399, 0.4377], ["O", 0.6513, 0.9121, 0.3097], ["Hf", 0.7988, 0.7726, 0.4625], ["O", 0.8688, 0.204, 0.3594], ["O", 0.8385, 0.8851, 0.7883], ["O", 0.0081, 0.6517, 0.8411], ["O", 0.3823, 0.7572, 0.2473], ["Hf", 0.525, 0.5188, 0.5351], ["Si", 0.8914, 0.3609, 0.6559], ["Hf", 0.1798, 0.5069, 0.3845], ["O", 0.8016, 0.5407, 0.627], ["O", 0.5839, 0.7011, 0.4916], ["O", 0.57, 0.7104, 0.379], ["Hf", 0.5345, 0.6119, 0.8393], ["O", 0.9491, 0.8319, 0.6338], ["O", 0.9628, 0.6164, 0.5421], ["O", 0.2254, 0.6662, 0.5684], ["O", 0.6709, 0.6476, 0.7155], ["O", 0.4112, 0.5768, 0.7701], ["O", 0.3379, 0.6799, 0.3596], ["O", 0.514, 0.9327, 0.4157], ["O", 0.2766, 0.1537, 0.6222], ["Hf", 0.4036, 0.1937, 0.5532], ["O", 0.0027, 0.8768, 0.4803], ["Hf", 0.8462, 0.8279, 0.7094], ["O", 0.9617, 0.2647, 0.7709], ["O", 0.673, 0.4188, 0.7564], ["O", 0.4541, 0.9882, 0.8852], ["H", 0.6524, 0.615, 0.2623], ["H", 0.3307, 0.7979, 0.2596], ["H", 0.2139, 0.0529, 0.3274], ["H", 0.1638, 0.4048, 0.2784], ["H", 0.028, 0.7339, 0.8616], ["H", 0.1945, 0.5047, 0.8655], ["H", 0.8905, 0.4307, 0.8686], ["H", 0.5118, 0.0613, 0.9109]]}, "definitions": "The barrier for holes is the channel's valence edge less the insulator's, and that for electrons is the insulator's conduction edge less the channel's. By our own rule, the glass's valence edge passes over one filled level for every 20 anions, which in oxides usually puts it 0.2 to 0.7 eV under the highest, and with nitrogen can put it further. Its conduction edge passes over up to as many empty levels that are spread over fewer than ten atoms.", "run_times": ["r²SCAN and HSE06 on the channel in our DFT code, 2 runs (3 to 12 atoms): 10 to 58 s each on 16 vCPUs (AMD EPYC).", "melt, quench and vibrations of the glass with PET-MAD, 6 runs (99 atoms): 1,576 to 2,757 s each on 4 vCPUs (AMD EPYC).", "r²SCAN relaxation of the glass in our DFT code, 6 runs (99 atoms): 158 to 299 s each on 16 vCPUs (AMD EPYC, Intel Xeon).", "levels of the glass in our DFT code, once with HSE06 and twice with dielectric-dependent PBE0, 6 runs (99 atoms): 419 to 753 s each on 16 vCPUs (AMD EPYC, Intel Xeon).", "melt and quench of the film with PET-MAD, 16 runs (132 atoms): 830 to 1,833 s each on 4 vCPUs (AMD EPYC, Intel Xeon).", "relaxation of the sheet on the film with PET-MAD and D3, 16 runs (168 atoms): 547 to 897 s each on 4 vCPUs (AMD EPYC).", "r²SCAN+rVV10 relaxation of the stack in our DFT code, 16 runs (168 atoms): 97 to 411 s each on 16 vCPUs (AMD EPYC, Intel Xeon)."]}